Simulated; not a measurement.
{"formula": "Eu4N2HBr", "space_group": "R-3m", "property": "optical response and colour of a metal", "method": {"name": "r²SCAN", "program": "dft", "known_error": "In our tests on 21 metals, its reflectance near 633 nm missed the measured one by 4 percentage points in the median, but by 19 to 28 in copper, TiN and AuAl₂, and in an earlier test by 38 in VN."}, "notes": ["The spectrum is that of independent particles, without local fields or spin–orbit coupling. The free electrons' damping isn't calculated, but taken as 0.1 eV. The transitions between bands are smeared by 0.1 eV, and their lifetimes, which would smooth peaks and dips, are left out.", "A reflectance is a flat surface's at normal incidence, and the colour is that of its mirror reflection in daylight. They and ε are means over polarisations. The film is free-standing and has that mean ε, and the sunlight is AM1.5G. The sphere is far smaller than the wavelength, and a value for a range is a mean over photon energy. The dip is the lowest clear local minimum from 390 to 750 nm, and its place is only rough.", "These are the figures of the magnetic order that is given, and can change much with that order. The plasma energy and colour can be far off if the moments are false. r²SCAN misplaces the f levels of Eu, so the transitions from or to them are unreliable.", "The lowest plasmon is taken as the first energy at which ε₁ rises through zero with an ε₂ under 2, or under 5 if that zero is sharp. The strongest peak of energy loss can lie far higher. Over 8 eV ε₁ often grazes zero, so the plasmon can be many eV wide, and another zero could have counted. Its energy hasn't been tested against measurement.", "The remaining notes are on the crystal's structure and ground state.", "r²SCAN can make the volume of a compound of divalent Eu 5% too small.", "r²SCAN can choose the wrong magnetic order in a metal."], "caution": "The crystal's structure or ground state is in some doubt; see the notes after the results.", "structure": {"cell": {"a": 3.705, "c": 39.972}, "sites": [["Eu", "6c", 0, 0, 0.1082], ["Eu", "6c", 0, 0, 0.374], ["N", "6c", 0, 0, 0.2577], ["H", "3a", 0, 0, 0], ["Br", "3b", 0, 0, 0.5]], "relaxed_in": "r²SCAN", "starting_structure": "a calculated one, made by putting other elements into a structure from the Materials Project or the Crystallography Open Database and relaxing it with the learned potential PET-OMat"}, "values": {"unscreened_plasma_energy_of_free_electrons_eV": 0.96, "least_unscreened_plasma_energy_over_polarisations_eV": 0.39, "polarisation_of_plasmon_and_onset": "across c", "lowest_plasmon_eV": 11.96, "interband_onset_eV": null, "reflectance_percent": {"450 nm": 21, "550 nm": 18, "633 nm": 15, "650 nm": 14}, "permittivity_at_633_nm": {"ε1": 4.5, "ε2": 1.8}, "dip_in_reflectance": {"wavelength_nm": 720, "reflectance_percent": 12}, "interband_ε2": {"0.5 eV": 17, "0.75 eV": 13, "1 eV": 7.1, "1.25 eV": 5.9, "1.5 eV": 3.7, "2 eV": 1.8, "3 eV": 3.1, "5 eV": 4.5}, "colour_CIELAB": {"L*": 49, "a*": -3, "b*": -6, "C*": 7}, "sunlight_absorbed_by_an_opaque_piece_percent": 76, "daylight_through_a_10_nm_film_percent": 77, "width_of_hyperbolic_range_eV": 0.0, "absorption_of_a_small_sphere_in_water_um2_per_um3": {"400 to 700 nm": 7.5, "700 to 1350 nm": 12}, "mean_interband_ε2_from_800_to_2500_nm": 8.8}, "ground_state": {"method": "r²SCAN", "program": "dft", "energy_above_hull_meV_per_atom": 5, "magnetic_order": "ferromagnetic", "kind_of_order_is_decided_in_this_method": false}, "notes_on_the_results": {"notes": ["The free electrons' plasma energy is 0.96 eV (1.1 across c and 0.4 along c). The plasmon is given for light polarised across c, where the crystal conducts best. That polarisation's ε₁ first rises through zero at 0.34 eV, but with an ε₂ of 28 that is too damped to count as a plasmon. The lowest zero that is sharp, or has little loss, is the plasmon at 11.96 eV.", "Up to 8 eV, the mean ε₂ of the transitions between bands has local peaks of 5.0 at 4.1 eV and 5.2 at 5.4 eV. For light polarised across c, the ε₂ of the transitions between bands is already over 1 at 0.3 eV, the lowest energy that is looked at, so no onset is given. A clear window, in which it stays under 1 just above the plasmon, is looked for only where the plasmon lies under 5 eV.", "Between 0.5 and 5 eV, a small sphere of it in water absorbs with its most prominent peak at 1.32 eV, where its cross-section for each volume is 15 μm² per μm³ and ε is 0.78 + 4.5i for the polarisation that absorbs most. By 5 eV that cross-section has risen further, to 29. The sphere's plasmon needs ε₁ near −3.5 and a small ε₂.", "From 0.72 eV to 1.06 eV, ε₁ is negative for one polarisation and positive for another. But to count as hyperbolic it has to be larger in size than ε₂ in both, and no such range is 0.05 eV wide. Within that stretch it comes nearest at 0.92 eV, where ε is −1.5 + 9.5i across c and 4.4 + 6.5i along c.", "The remaining notes are on the crystal's structure and ground state.", "The magnetic order is undecided, since the lowest states are too close to rank with confidence.", "r²SCAN puts europium's filled 4f states too high, which often closes a gap, and then makes its magnetic order unreliable. In that functional the crystal's electrons nearly fill whole bands, so the real one may well be a semiconductor."]}, "run_times": {"this_property": ["r²SCAN single point with independent-particle optics (8 atoms, 722 k-points, 361-point k-mesh for the optics, 153 bands, k·p interpolation between the k-points, spin-polarised): 58 s on 16 vCPUs (Intel Xeon)."]}}